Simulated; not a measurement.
{"material": "amorphous SiO₂/largely crystalline HfO₂ with an oxide layer of 75% U and 25% B", "family": "dipole layers between amorphous silica and largely crystalline hafnia", "design": {"dopant": "U", "codopant": "B", "share": 25}, "added_cations_1e14_per_cm2": {"B": 1.81, "U": 5.44}, "method": "Learned potentials made this structure. NEP89 quenched the two films, and PET-MAD relaxed them, and then, with every mass set to 25 u, melted the middle of the stack at 5000 K, held it at 3200 K for 4.5 ps, cooled it to 1400 K in 9 ps and then to 100 K, and relaxed it. r²SCAN at 500 eV (PAW, Γ point, dipole correction) then relaxed it for up to 12 steps, towards 0.12 eV/Å. Atoms tagged 0 stayed where the potentials put them, and those tagged 2 moved as one body. The undoped stacks' and crystalline oxides' values were calculated beforehand in the DFT code, with the same PAW files. A threshold shift is the vacuum step of a blank, which is the same stack with a layer of HfO₂, less this stack's.", "check_against_measurements": "This method missed its check: for six elements, differences between mean shifts were 0.32 V off, where 0.25 was allowed and predicting no change gives 0.44. That supports a large change's direction, and not its size. The other quantities are unchecked. No measured shift was compared for B. No measured shift was compared for U.", "limits": "There is no silicon channel, gate metal or fixed charge, and the layer was put at the interface by hand. The potentials have no explicit long-range electrostatics. PET-MAD's energies favour large dipoles more than r²SCAN's do, so it probably exaggerates differences between layers. The slab's free faces can set its gap. The melt's height is fixed by an assumed volume for each oxide, which the added thickness mostly repeats.", "note": "This is one small glass. Its step scatters from glass to glass by 0.6 to 1.2 V, depending on the layer, so only the mean of many is a prediction. A state's shares are as the DFT code divides it among the atoms, and another division would give other shares.", "zero_of_the_shifts": "The blank only adds HfO₂ to HfO₂, which should shift nothing, yet its vacuum step lies 0.26 ± 0.05 V from that of the stack with no layer, for an unknown cause. So the zero of these shifts is unsure by about that much, and those from the blank were mostly more negative than the measured ones.", "threshold_shift_of_all_cells_V": {"mean": -0.336, "standard_error": 0.064, "cells": 117, "mean_from_the_stack_with_no_layer": -0.076}, "r2SCAN": {"vacuum_step_hafnia_less_silica_eV": 0.517, "slab_gap_eV": 0.833, "highest_filled_state_shares": {"O": 0.96, "Si": 0.0, "Hf": 0.04, "U": 0.0, "B": 0.0}, "lowest_empty_state_shares": {"O": 0.09, "Si": 0.0, "Hf": 0.0, "U": 0.91, "B": 0.0}, "threshold_shift_V": -1.401, "largest_force_left_eV_per_angstrom": 0.263, "dopants": {"B": {"effective_coordination_number": 2.95, "oxygen_bond_angstrom": 1.369, "share_of_its_oxygens_on_Si": 0.0, "share_of_its_oxygens_on_Hf": 1.0}, "U": {"effective_coordination_number": 4.69, "oxygen_bond_angstrom": 2.027, "share_of_its_oxygens_on_Si": 0.3, "share_of_its_oxygens_on_Hf": 0.44}}, "Si_O_Si_bridges": 42, "oxygens_on_one_Si": 11, "O_O_bonds": 0}, "structure_from_the_learned_potentials": {"cell_angstrom": [10.5, 10.5, 30.0], "elements": "O Si O O O O Si O O O Si O O Si O O Si Si Si O O Si O O O Si Si O Si O O O Si O O Si Si O O Si O Si O Si O O O O Si Si O O Si O O Si O O Si O O O O O O O Si O O O Si O O O Hf O O O O O Hf O O Hf O O Hf O O O Hf O O O Hf O O O Hf O Hf O O O O O O O O O O O Hf O O Hf Hf Hf O O Hf O O Hf Hf Hf Hf Hf Hf Hf O O O Hf Hf Hf O O O O O O Hf O O O U O O O U O O B O O O O O U O O O U B O O U O U O O O", "tags": "01001000101100110111010010110011010010011000100000010010000101110110111111221222111211221221211221211122211212222211212222212122211111112111121211111111111111111111111111111", "positions_angstrom": [[7.891, 5.193, 6.35], [9.238, 2.162, 10.779], [6.822, 0.282, 8.079], [1.609, 0.13, 8.03], [2.436, 1.074, 10.072], [0.536, 1.276, 5.908], [8.693, 3.921, 7.014], [8.406, 7.182, 8.051], [6.822, 1.024, 12.88], [0.491, 7.145, 7.943], [8.634, 4.876, 10.011], [7.979, 1.726, 9.836], [2.058, 3.404, 5.4], [9.74, 7.282, 8.989], [2.1, 0.79, 15.931], [7.038, 9.227, 10.046], [4.563, 2.6, 8.288], [5.374, 1.562, 13.269], [1.944, 5.0, 11.689], [7.054, 5.156, 9.967], [5.439, 8.671, 7.783], [8.14, 8.542, 10.972], [3.94, 5.146, 5.261], [1.858, 6.798, 5.67], [4.886, 6.692, 9.951], [4.308, 0.776, 5.959], [6.156, 6.157, 10.847], [9.713, 6.075, 10.075], [6.03, 9.64, 8.933], [7.02, 7.79, 5.877], [2.972, 9.732, 11.836], [4.25, 1.876, 12.083], [7.302, 1.797, 8.345], [9.49, 8.526, 9.992], [4.41, 7.724, 5.515], [0.564, 7.515, 6.347], [7.013, 3.062, 15.038], [9.622, 7.086, 5.719], [4.414, 2.258, 5.211], [3.259, 2.32, 10.922], [0.552, 10.13, 13.313], [1.221, 1.483, 8.832], [6.127, 2.892, 8.386], [3.434, 6.524, 5.997], [2.192, 3.432, 11.276], [3.928, 3.719, 7.334], [5.436, 10.142, 5.602], [4.317, 1.161, 7.551], [8.194, 6.815, 6.47], [3.628, 3.622, 5.745], [8.135, 2.38, 7.061], [0.642, 4.756, 12.647], [0.884, 2.815, 6.329], [3.536, 6.479, 7.607], [10.442, 1.727, 9.721], [1.424, 10.497, 6.408], [8.848, 4.271, 8.574], [2.868, 0.084, 5.672], [5.616, 8.594, 6.166], [9.088, 3.76, 11.055], [0.703, 9.109, 6.089], [5.635, 5.327, 12.108], [1.791, 2.267, 13.825], [4.731, 10.196, 9.781], [10.112, 3.799, 6.24], [4.108, 2.946, 9.748], [3.372, 6.769, 9.29], [1.507, 2.741, 7.845], [2.886, 8.358, 9.5], [7.112, 1.533, 15.621], [3.296, 9.708, 10.312], [2.331, 5.843, 10.225], [7.316, 7.191, 11.361], [4.708, 0.98, 18.922], [10.113, 0.648, 23.26], [8.366, 10.031, 22.973], [3.128, 6.962, 18.662], [6.614, 9.709, 24.785], [8.364, 7.308, 22.781], [8.361, 2.058, 22.773], [2.605, 6.035, 16.863], [2.387, 4.072, 17.453], [7.353, 0.232, 18.239], [4.863, 8.562, 24.362], [10.29, 9.264, 17.811], [6.923, 9.516, 14.706], [1.362, 8.564, 24.365], [1.362, 4.785, 22.975], [9.429, 2.208, 18.913], [4.862, 10.032, 22.97], [8.362, 3.309, 24.359], [6.657, 0.587, 21.086], [8.363, 4.783, 22.973], [2.946, 8.981, 14.675], [8.403, 7.199, 20.611], [3.114, 2.017, 24.729], [3.117, 7.268, 24.738], [10.006, 6.077, 21.108], [6.613, 5.897, 23.264], [8.376, 6.814, 18.614], [6.142, 1.628, 17.472], [5.177, 7.794, 13.622], [4.86, 4.784, 22.974], [6.61, 7.269, 24.733], [6.612, 2.017, 24.727], [3.203, 4.678, 15.143], [3.0, 0.726, 21.108], [4.859, 7.309, 22.778], [4.142, 6.907, 15.848], [4.86, 2.058, 22.773], [10.109, 2.015, 24.732], [1.362, 10.033, 22.972], [3.112, 0.648, 23.258], [1.359, 7.311, 22.783], [10.18, 0.807, 21.039], [0.442, 3.657, 18.049], [8.364, 8.561, 24.364], [10.29, 3.193, 13.862], [3.111, 9.71, 24.785], [1.359, 2.06, 22.775], [4.861, 3.309, 24.359], [10.114, 9.708, 24.788], [10.11, 7.266, 24.741], [3.069, 0.564, 17.689], [10.112, 5.899, 23.267], [1.295, 1.812, 20.61], [1.361, 3.311, 24.361], [6.614, 0.646, 23.257], [3.111, 5.899, 23.266], [2.536, 2.89, 15.738], [1.033, 3.762, 20.112], [8.533, 9.313, 12.298], [0.674, 5.672, 18.338], [8.325, 0.48, 19.919], [4.823, 6.672, 20.271], [4.826, 10.486, 20.594], [6.612, 4.457, 24.787], [1.342, 7.898, 19.87], [7.108, 2.767, 18.879], [8.544, 9.077, 20.291], [4.454, 0.524, 14.152], [10.112, 4.456, 24.789], [1.296, 5.911, 20.26], [3.111, 4.457, 24.789], [5.604, 5.756, 18.577], [1.202, 7.172, 16.195], [9.799, 7.826, 16.879], [3.078, 5.683, 12.681], [6.688, 7.539, 16.684], [4.176, 2.11, 16.722], [5.125, 8.837, 15.242], [5.639, 3.033, 14.037], [6.273, 5.617, 14.882], [2.353, 8.132, 19.023], [2.678, 9.326, 18.508], [4.908, 8.6, 20.174], [4.857, 9.993, 16.746], [9.699, 1.382, 14.807], [9.416, 9.103, 15.19], [2.268, 0.092, 13.842], [8.819, 4.216, 17.964], [3.178, 5.838, 21.086], [9.574, 1.712, 12.286], [8.606, 0.051, 13.969], [8.398, 3.074, 18.605], [6.65, 6.268, 21.053], [6.547, 3.736, 16.479], [4.668, 5.634, 13.927], [1.644, 1.697, 18.596], [7.1, 5.764, 17.225], [9.012, 6.291, 16.076], [0.502, 3.428, 15.871], [8.359, 3.63, 14.357]]}, "structure_after_r2SCAN": {"cell_angstrom": [10.5, 10.5, 30.0], "elements": "O Si O O O O Si O O O Si O O Si O O Si Si Si O O Si O O O Si Si O Si O O O Si O O Si Si O O Si O Si O Si O O O O Si Si O O Si O O Si O O Si O O O O O O O Si O O O Si O O O Hf O O O O O Hf O O Hf O O Hf O O O Hf O O O Hf O O O Hf O Hf O O O O O O O O O O O Hf O O Hf Hf Hf O O Hf O O Hf Hf Hf Hf Hf Hf Hf O O O Hf Hf Hf O O O O O O Hf O O O U O O O U O O B O O O O O U O O O U B O O U O U O O O", "tags": "01001000101100110111010010110011010010011000100000010010000101110110111111221222111211221221211221211122211212222211212222212122211111112111121211111111111111111111111111111", "positions_angstrom": [[7.891, 5.193, 6.35], [9.22, 2.17, 10.74], [6.822, 0.282, 8.079], [1.609, 0.13, 8.03], [2.405, 1.091, 10.045], [0.536, 1.276, 5.908], [8.693, 3.921, 7.014], [8.406, 7.182, 8.051], [6.692, 1.054, 12.725], [0.491, 7.145, 7.943], [8.614, 4.898, 9.998], [7.961, 1.715, 9.829], [2.058, 3.404, 5.4], [9.74, 7.282, 8.989], [1.996, 0.722, 15.768], [7.031, 9.221, 10.045], [4.563, 2.6, 8.288], [5.257, 1.542, 13.188], [1.865, 5.023, 11.595], [7.05, 5.241, 9.897], [5.439, 8.671, 7.783], [8.144, 8.561, 10.985], [3.94, 5.146, 5.261], [1.858, 6.798, 5.67], [4.856, 6.736, 9.962], [4.308, 0.776, 5.959], [6.15, 6.196, 10.824], [9.724, 6.067, 10.068], [6.03, 9.64, 8.933], [7.02, 7.79, 5.877], [2.884, 9.69, 11.748], [4.074, 1.884, 12.084], [7.302, 1.797, 8.345], [9.484, 8.524, 9.987], [4.41, 7.724, 5.515], [0.564, 7.515, 6.347], [6.904, 3.036, 14.921], [9.622, 7.086, 5.719], [4.414, 2.258, 5.211], [3.175, 2.353, 10.873], [0.489, 9.976, 13.322], [1.221, 1.483, 8.832], [6.127, 2.892, 8.386], [3.434, 6.524, 5.997], [2.082, 3.462, 11.129], [3.928, 3.719, 7.334], [5.436, 10.142, 5.602], [4.317, 1.161, 7.551], [8.194, 6.815, 6.47], [3.628, 3.622, 5.745], [8.135, 2.38, 7.061], [0.569, 4.783, 12.548], [0.884, 2.815, 6.329], [3.536, 6.479, 7.607], [10.416, 1.749, 9.673], [1.424, 10.497, 6.408], [8.848, 4.271, 8.574], [2.868, 0.084, 5.672], [5.616, 8.594, 6.166], [9.011, 3.762, 11.05], [0.703, 9.109, 6.089], [5.636, 5.279, 12.037], [1.639, 2.242, 13.712], [4.721, 10.2, 9.771], [10.112, 3.799, 6.24], [4.12, 2.933, 9.755], [3.357, 6.782, 9.264], [1.507, 2.741, 7.845], [2.871, 8.374, 9.403], [6.965, 1.468, 15.431], [3.277, 9.695, 10.244], [2.274, 5.878, 10.153], [7.301, 7.217, 11.386], [4.608, 1.003, 18.718], [9.869, 0.676, 22.978], [8.122, 10.06, 22.691], [3.099, 7.121, 18.353], [6.37, 9.738, 24.503], [8.12, 7.337, 22.499], [8.117, 2.087, 22.492], [2.512, 5.987, 16.72], [2.246, 4.077, 17.302], [7.285, 0.309, 17.988], [4.618, 8.591, 24.08], [10.822, 9.112, 17.455], [6.799, 9.427, 14.38], [1.118, 8.592, 24.084], [1.118, 4.814, 22.694], [9.327, 2.274, 18.697], [4.618, 10.061, 22.688], [8.118, 3.338, 24.078], [6.374, 0.523, 20.81], [8.119, 4.812, 22.692], [2.817, 8.916, 14.571], [8.156, 7.29, 20.4], [2.87, 2.045, 24.447], [2.873, 7.297, 24.456], [9.736, 6.144, 20.823], [6.369, 5.926, 22.982], [8.23, 6.935, 18.344], [6.038, 1.695, 17.386], [5.027, 7.687, 13.483], [4.616, 4.813, 22.692], [6.365, 7.298, 24.451], [6.368, 2.046, 24.445], [3.12, 4.559, 14.97], [2.772, 0.783, 20.841], [4.615, 7.338, 22.496], [4.088, 6.739, 15.651], [4.616, 2.087, 22.492], [9.865, 2.044, 24.45], [1.118, 10.062, 22.691], [2.868, 0.676, 22.976], [1.115, 7.34, 22.501], [9.97, 0.836, 20.776], [0.265, 3.717, 17.865], [8.12, 8.59, 24.082], [10.187, 3.189, 13.701], [2.867, 9.738, 24.504], [1.115, 2.089, 22.494], [4.617, 3.338, 24.077], [9.87, 9.737, 24.507], [9.866, 7.295, 24.46], [2.943, 0.555, 17.559], [9.868, 5.928, 22.985], [1.09, 1.843, 20.368], [1.117, 3.34, 24.08], [6.37, 0.675, 22.976], [2.867, 5.928, 22.984], [2.361, 2.838, 15.638], [0.867, 3.826, 19.867], [8.567, 9.38, 12.263], [0.574, 5.792, 18.107], [8.113, 0.56, 19.768], [4.688, 6.633, 20.036], [4.551, 10.368, 20.339], [6.368, 4.486, 24.505], [1.3, 7.895, 19.677], [7.014, 2.762, 18.849], [8.411, 9.145, 20.0], [4.366, 0.451, 14.049], [9.868, 4.485, 24.508], [1.072, 5.948, 20.127], [2.866, 4.486, 24.507], [5.486, 5.731, 18.3], [1.12, 6.942, 15.792], [9.903, 7.75, 16.714], [3.045, 5.634, 12.56], [6.447, 7.6, 16.453], [4.029, 2.07, 16.548], [4.921, 8.734, 15.09], [5.512, 3.023, 13.95], [6.269, 5.526, 14.746], [2.362, 8.205, 18.938], [2.842, 9.475, 18.786], [5.012, 8.512, 19.965], [4.586, 9.826, 16.586], [9.614, 1.31, 14.687], [9.193, 9.098, 15.307], [2.168, 0.066, 13.708], [8.644, 4.318, 17.908], [2.981, 5.859, 20.808], [9.586, 1.707, 12.226], [8.362, 0.058, 14.025], [8.271, 3.139, 18.51], [6.48, 6.206, 20.793], [6.489, 3.654, 16.386], [4.613, 5.498, 13.83], [1.5, 1.736, 18.329], [7.009, 5.841, 17.028], [8.829, 6.298, 15.938], [0.332, 3.434, 15.725], [8.243, 3.556, 14.202]]}, "run_times": ["melt and quench of 2 cells with the learned potential PET-MAD, 64 runs (173 atoms): 2,401 to 6,276 s each on 4 vCPUs (AMD EPYC, Intel Xeon).", "r²SCAN relaxation, 126 runs (173 atoms): 574 to 7,458 s each on 16 vCPUs (AMD EPYC, Intel Xeon).", "HSE06 single point, 4 runs (173 atoms): 693 to 2,666 s each on 16 vCPUs (AMD EPYC, Intel Xeon)."]}